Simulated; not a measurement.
{"formula": "YbGa2Se4", "space_group": "Cccm", "property": "relaxed structure and formation energy", "method": {"name": "r²SCAN+rVV10", "program": "our DFT code", "known_error": "On compounds with a large volume per atom in our tests, it missed measured formation enthalpies by 0.06 eV per atom and volumes by 1.7% on average."}, "notes": ["A learned potential took the relaxation's first steps, and DFT finished it. No distortion of lower symmetry was looked for, except any that an order of spins or orbitals brings, so the crystal may be unstable against one.", "The hull is built from a list of measured and predicted phases of these elements, in the same method. Most of those were relaxed by a learned potential and then loosely by DFT, which in a few left the potential's cell as it was.", "A label such as Se1 counts that element's sites, in the structure's order.", "The formation energy is relative to fcc Yb, α-Ga and trigonal Se.", "Our list of phases has no other structure of this formula, so none was compared.", "r²SCAN binds trivalent Yb too weakly, by about 0.6 eV for each Yb atom beyond its usual error, and divalent YbCl₂ by 0.4, in our tests against measurement."], "caution": "Some of these results are doubtful; see the notes after them.", "values": {"formation_energy_eV_per_atom": -1.131, "energy_above_hull_meV_per_atom": 21, "cohesive_energy_eV_per_atom": 3.86, "band_gap_eV": 0.0, "states_at_fermi_level_per_eV_per_atom": 0.2, "unenhanced_sommerfeld_coefficient_mJ_per_K2_per_mol_of_atoms": 0.47, "density_g_per_cm3": 6.1, "volume_Å3_per_atom": 24.42, "magnetic_order": "none", "formation_energy_with_spin_orbit_eV_per_atom": -1.118, "band_gap_with_spin_orbit_eV": 0.0, "states_at_fermi_level_with_spin_orbit_per_eV_per_atom": null, "dimensions_of_bonding": 3, "is_polar": false, "nearest_neighbours_Å": {"Ga–Se": 2.4, "Yb–Se": 3.08}, "neighbours": {"Yb": "8 Se (4 at 3.08 and 4 at 3.13 Å)", "Ga": "4 Se (1 at 2.40, 2 at 2.42 and 1 at 2.46 Å) [GaSe₄ tetrahedron, angles 98 to 120°]", "Se1": "2 Ga at 2.42 Å (80° apart) and 2 Yb at 3.13 Å", "Se2": "2 Ga at 2.40 and 2.46 Å (82° apart) and 2 Yb at 3.08 Å"}, "shortest_distances_of_other_pairs_Å": {"Ga–Ga": 3.13, "Yb–Ga": 3.8}, "lowest_mixture_of_other_formulas": [{"formula": "Ga2Se3", "space_group": "Cc", "share_of_atoms": 0.476, "formation_energy_eV_per_atom": -0.694, "structure_is_from": "the Materials Project"}, {"formula": "Yb3Se4", "space_group": "C2/m", "share_of_atoms": 0.333, "formation_energy_eV_per_atom": -2.077, "structure_is_by_analogy": true}, {"formula": "GaSe", "space_group": "R3m", "share_of_atoms": 0.191, "formation_energy_eV_per_atom": -0.676, "structure_is_from": "the Materials Project"}], "energy_above_that_mixture_meV_per_atom": 21}, "structure": {"cell": {"a": 6.275, "b": 10.412, "c": 10.464}, "sites": [["Yb", "4a", 0, 0, 0.25], ["Ga", "8l", 0.0019, 0.2651, 0], ["Se", "8k", 0.25, 0.25, 0.1769], ["Se", "8l", 0.228, 0.9259, 0]], "relaxed_in": "r²SCAN+rVV10", "before_relaxation": {"source": "a calculated one from the Materials Project", "space_group": "Cccm", "cell": {"a": 6.334, "b": 10.582, "c": 10.665}, "sites": [["Yb", "4a", 0, 0, 0.25], ["Ga", "8l", 0.002, 0.2642, 0], ["Se", "8k", 0.25, 0.25, 0.1765], ["Se", "8l", 0.2277, 0.9252, 0]]}}, "notes_on_the_results": {"notes": ["The values with spin–orbit coupling rest on a further run, with no atom moved. All the others leave it out. In our tests on six compounds, our DFT code and VASP differed by 0.01 eV per atom on average in the coupling's effect on the formation energy. The states vary steeply with energy near the Fermi level, so their average can be far from the density at that level itself.", "The states at the Fermi level are averaged over about 0.1 eV. Its bands overlap so little that this average may be what gives it most of them, so they and the Sommerfeld coefficient are only rough.", "Through its 8 Se, Yb shares edges with 2 Yb and 4 Ga, and corners with 4 Yb and 8 Ga. Through its 4 Se, Ga shares edges with 2 Yb and 2 Ga, and corners with 4 Yb.", "The relaxed crystal is itself among the listed phases, one from the Materials Project, and the Materials Project or the COD lists a sample in its space group.", "No moments survive from a start with parallel spins.", "Any gap is under 0.05 eV, as the valence and conduction bands touch or nearly do. r²SCAN puts ytterbium's filled 4f states too high, which often closes a gap. In that functional the crystal's electrons nearly fill whole bands, so the real one may well be a semiconductor.", "With spin–orbit coupling it has no gap, as the valence and conduction bands touch. Without it there is none, as they touch."]}, "run_times": {"relaxation_and_ground_state": ["Our DFT code, r²SCAN+rVV10 single point, 2 runs (14 atoms): 36 s (108 k-points, light settings) and 2.1 min (32 k-points, spin-polarised) on 4 vCPUs (AMD EPYC).", "Our DFT code, r²SCAN+rVV10 single point, 2 runs (14 atoms): 25 s (256 k-points) and 27 s (108 k-points, spin-polarised, light settings) on 16 vCPUs (AMD EPYC).", "Our DFT code, r²SCAN+rVV10 relaxation (14 atoms, 108 k-points, 7 steps): 89 s on 16 vCPUs (AMD EPYC).", "Our DFT code, r²SCAN+rVV10 single point with band energies, 3 runs (14 atoms, 144 k-points): from 26 s (bands at 19 k-points) to 61 s (bands at 389 k-points) on 16 vCPUs (AMD EPYC), summing to 2.0 min.", "Our DFT code, r²SCAN+rVV10 single point with density of states (14 atoms, 75 k-points, 600-point k-mesh for the density of states): 27 s on 16 vCPUs (AMD EPYC).", "Our DFT code, r²SCAN+rVV10+SOC single point with density of states (14 atoms, 75 k-points, 600-point k-mesh for the density of states): 7.2 min on 16 vCPUs (AMD EPYC).", "Our DFT code, r²SCAN+rVV10+SOC single point with band energies (14 atoms, 75 k-points, bands at 15 k-points): 2.8 min on 16 vCPUs (AMD EPYC).", "Together these used 4.1 vCPU-hours."]}}